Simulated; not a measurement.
{"formula": "YScSi4CN6", "space_group": "P6_3mc", "property": "relaxed structure and formation energy", "method": {"name": "r²SCAN", "program": "dft", "known_error": "On compounds other than oxides and halides in our tests, it missed measured formation enthalpies by 0.06 eV per atom and volumes by 1.6% on average. Its competing phases and elements may have used any of our builds. Put on one zero, their energies agreed within 0.13 meV per atom in nine of ten, but about one magnetic run in fifty ended in another state."}, "notes": ["A learned potential took the relaxation's first steps, and DFT finished it. No distortion of lower symmetry was looked for, except any that an order of spins or orbitals brings, so the crystal may be unstable against one.", "The hull is built from a list of measured and predicted phases of these elements, in the same method. Most of those were relaxed by a learned potential and then loosely by DFT, which in a few left the potential's cell as it was.", "In our tests the cohesive energies of 22 transition metals missed by 0.4 eV per atom on average, and a compound carries its elements' errors in proportion.", "A label such as Si1 counts that element's sites, in the structure's order.", "Our list of phases has no other structure of this formula, so none was compared.", "The gap in r²SCAN is typically 20 to 30% too narrow, by our tests."], "structure": {"cell": {"a": 5.858, "c": 9.842}, "sites": [["Y", "2b", "1/3", "2/3", 0], ["Sc", "2b", "1/3", "2/3", 0.3353], ["Si", "2a", 0, 0, 0.3983], ["Si", "6c", 0.1692, 0.8308, 0.6388], ["C", "2a", 0, 0, 0.2106], ["N", "6c", 0.1587, 0.8413, 0.4619], ["N", "6c", 0.4979, 0.5021, 0.6849]], "relaxed_in": "r²SCAN", "before_relaxation": {"source": "a calculated one from the Open Quantum Materials Database", "space_group": "P6_3mc", "cell": {"a": 5.867, "c": 9.833}, "sites": [["Y", "2b", "1/3", "2/3", 0], ["Sc", "2b", "1/3", "2/3", 0.3371], ["Si", "2a", 0, 0, 0.4006], ["Si", "6c", 0.1691, 0.8309, 0.6415], ["C", "2a", 0, 0, 0.213], ["N", "6c", 0.1591, 0.8409, 0.4638], ["N", "6c", 0.4984, 0.5016, 0.688]]}}, "values": {"formation_energy_eV_per_atom": -1.373, "energy_above_hull_meV_per_atom": 36, "cohesive_energy_eV_per_atom": 6.23, "band_gap_eV": 2.72, "gap_is_direct": true, "least_direct_gap_eV": 2.72, "density_g_per_cm3": 3.89, "volume_Å3_per_atom": 11.25, "magnetic_order": "none", "dimensions_of_bonding": 3, "is_polar": true, "nearest_neighbours_Å": {"Si–N": 1.73, "Si–C": 1.85, "Sc–N": 2.17, "Y–N": 2.5}, "neighbours": {"Y": "9 N (3 at 2.50 and 6 at 2.95 Å), 6 Si at 3.23 Å and 1 Sc at 3.30 Å [3 more N at 3.52 Å]", "Sc": "6 N (3 at 2.17 and 3 at 2.26 Å) and 1 Y at 3.30 Å [ScN₆ octahedron, angles 82 to 94°]", "Si1 and Si2": "3 N at 1.73 to 1.75 Å and 1 C at 1.85 to 1.86 Å [SiN₃C tetrahedron, angles 107 to 114°]", "C": "4 Si (1 at 1.85 and 3 at 1.86 Å)", "N1": "2 Si at 1.73 and 1.75 Å (115° apart), 1 Sc at 2.17 Å and 2 Y at 2.95 Å", "N2": "2 Si at 1.73 Å (113° apart), 1 Sc at 2.26 Å and 1 Y at 2.50 Å"}, "shortest_distances_of_other_pairs_Å": {"Si–Si": 2.88, "Sc–Si": 3.42}, "lowest_mixture_of_other_formulas": [{"formula": "Y2Si4CN6", "space_group": "P2_1/c", "share_of_atoms": 0.5, "formation_energy_eV_per_atom": -1.412, "structure_is_from": "the Materials Project"}, {"formula": "Si3N4", "space_group": "P6_3/m", "share_of_atoms": 0.269, "formation_energy_eV_per_atom": -1.283, "structure_is_from": "the Materials Project"}, {"formula": "ScN", "space_group": "Fm-3m", "share_of_atoms": 0.154, "formation_energy_eV_per_atom": -2.18, "structure_is_from": "the Materials Project"}, {"formula": "SiC", "space_group": "P6_3mc", "share_of_atoms": 0.077, "formation_energy_eV_per_atom": -0.3, "structure_is_from": "the Materials Project"}], "energy_above_that_mixture_meV_per_atom": 36}, "notes_on_the_results": {"notes": ["Through its 9 N, Y shares a face with 1 Sc, edges with 3 Sc and 9 Si, and corners with 6 Y. Through its 6 N, Sc shares a face with 1 Y, edges with 3 Y, and corners with 12 Si. Through its 1 C and 3 N, Si1 shares edges with 3 Y, and corners with 3 Sc and 6 Si (Si–N/C–Si 112 to 115°). Through its 1 C and 3 N, Si2 shares edges with 2 Y, and corners with 3 Sc and 6 Si (Si–N/C–Si 106 to 115°).", "The formation energy is relative to hcp Y (ferromagnetic in r²SCAN, unlike the real metal; the moments lower that metal by about 40 meV per Y atom), hcp Sc (ferromagnetic in r²SCAN, unlike the real metal; the moments lower that metal by about 40 meV per Sc atom), diamond Si, graphite and N₂ molecules.", "No moments survive from a start with parallel spins.", "The band gap is direct, at Γ."]}, "run_times": {"relaxation_and_ground_state": ["The learned potential PET-MAD, first guess at the structure, which DFT may not use (26 atoms): 17 s on 4 vCPUs (AMD EPYC).", "r²SCAN single point, 2 runs (26 atoms): 26 s (48 k-points, spin-polarised) and 32 s (196 k-points) on 4 vCPUs (AMD EPYC).", "r²SCAN relaxation (26 atoms, 48 k-points, 7 steps): 9 s on 16 vCPUs (AMD EPYC).", "r²SCAN single point with band energies (26 atoms, 48 k-points, bands at 48 k-points): 16 s on 16 vCPUs (AMD EPYC).", "r²SCAN single point with band energies (26 atoms, 48 k-points, bands at 3 k-points): 21 s on 4 vCPUs (AMD EPYC).", "Together these used 13 vCPU-minutes."]}}